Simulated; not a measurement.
{"step": "SiCl3* → SiCl2* + Cl*", "face": "NbSi₂(10-12)", "about": "Part of a network of reactions for the thermal atomic layer deposition of NbSi2 on itself. The slab was cut from the crystal at rev-vdW-DF2's lattice (a = 4.810, c = 6.607 Å), and is 7.6 Å thick, with its lowest 52% of atoms held and Si outermost. In rev-vdW-DF2 it had the lowest surface energy, by only 1 to 3%, of 24 endings of 6 low-index faces that aren't polar, each in its smallest cell, at chemical potentials midway between those of the film's equilibria with its two neighbouring solids. In rev-vdW-DF2's tests of this slab with Cl, CO and an adatom, a finer k-mesh than the energies' moved an energy of adsorption by up to 0.006 eV (0.5%), a wider cell (where the site was the same) by 0.01 eV (1.0%), and more held layers by 0.03 eV (2.5%), where the percentages are of those energies' mean size.", "method": "Plane-wave PAW DFT in our DFT code. rev-vdW-DF2 made the structures and vibrations, from starts that learned potentials proposed, and r²SCAN+rVV10, optB88-vdW and RPBE are single points on those structures. optB88-vdW is close kin to rev-vdW-DF2, so their agreement shows little, and RPBE has no dispersion, so it binds large fragments too weakly. A star marks what is adsorbed. Each fragment is alone in its cell on a clean face, where a film that grows is crowded and rough. Energies are electronic, with no zero-point energy unless they say so. The slab is Nb27Si60, with its lowest 45 atoms held, in a cell of 1.53 nm² by 25 Å, with a dipole correction. Its k-mesh is 2×2 shifted for structures and 3×3 shifted for energies, which are extrapolated from a Gaussian smearing of 0.2 eV. Each energy had a search for lower electronic states. rev-vdW-DF2's also tested for a magnet, and the other methods have spin only where it found one. Wavenumbers are with the slab held still, so by the reduced mass the stretch of a bond to one of its atoms is too low, by up to about half where that atom is much the lighter. Reactants and products are each at their lowest found, and apart, from runs that aren't among those timed here. Atoms count as bonded within 1.22 times the sum of their covalent radii plus 0.1 Å, and hollows of different stacking aren't told apart.", "search": "The learned potential PET-MAD began 18 scans and 40 guesses with the bonds half made, and refined the lowest, which it also tried at 24 other places. Another learned potential climbed from 32 copies of the lowest tops. DFT tried 4 of the lowest paths, and a lower one may exist. Moves between sites and conformers are taken to be faster than the step. One calculator jumped between all these structures, which is the likely cause of any warning on its trajectory's energy.", "known_errors": ["Against 15 barriers of small molecules on Ru, Rh, Ir and NiAl, derived from measurements (three are those of functionals that match molecular beams, one of them RPBE), the mean absolute error was 0.41 eV (46% of the mean size) in rev-vdW-DF2, 0.50 (55%) in r²SCAN+rVV10, 0.35 (39%) in optB88-vdW and 0.16 (18%) in RPBE. On average rev-vdW-DF2 put the 7 from the gas 0.56 eV (77%) too low, the 5 splittings on the surface 0.29 eV (31%) too low and the 3 recombinations 0.28 eV (22%) too high. In rev-vdW-DF2, 29 differences between them of over 0.2 eV (0.87 on average) were 58% off, and 86% had the right sign. So rev-vdW-DF2 missed our pass mark (0.2 eV and 25%, with differences under 50% off and 85% right in sign). RPBE met it. Trends between faces are barely tested. No measured case had a halogen, a precursor or a large ligand, or was on Mo or a silicide.", "A random 162 steps were searched again on PET-MAD alone, about three times as hard and from another seed. In rev-vdW-DF2 its top was over 0.1 eV lower (about 14% of a typical barrier) in 24, and that much higher in 11. Only 10 of the lower ones were converged saddles that lead to the products, and those were at most 0.5 eV lower.", "As a test of the program alone, VASP made r²SCAN+rVV10 single points on the same structures for 1099 steps of smaller fragments without spin. Its barriers differed from our DFT code's by a mean 0.004 eV (0.6% of their mean size), and by at most 0.03."], "outcome": "The top is a saddle that was converged on DFT's forces, with a negative curvature along its mode. DFT relaxations from its two sides gave the structures before and after it. Those could stop at 0.05 eV/Å, so either may be a shelf and no true minimum.", "top_above_the_reactants_eV": {"rev-vdW-DF2": 0.12, "r²SCAN+rVV10": 0.15, "optB88-vdW": 0.15, "RPBE": 0.2, "range": "0.08 eV, 52% of their mean size (0.03 eV without RPBE)"}, "reaction_energy_eV": {"rev-vdW-DF2": -0.39, "r²SCAN+rVV10": -0.5, "optB88-vdW": -0.38, "RPBE": -0.44, "range": "0.12 eV, 28% of their mean size (0.12 eV without RPBE)", "signs": "agree"}, "rates": {"about": "By transition-state theory, at kT/h over the highest in free energy of the top and the two sides, with no tunnelling, diffusion or count of equivalent paths. Where two fragments meet, a constant is per site, and is to be multiplied by both coverages. The adsorbate's atoms vibrate harmonically on a rigid slab, with imaginary modes and those under 50 cm⁻¹ raised to that, which understates the entropy of what is loosely bound.", "°C": [200, 300, 400], "forward": {"rev-vdW-DF2_zero_point_change_to_the_top_eV": -0.01, "rev-vdW-DF2_prefactor_over_the_top_at_300_°C_per_s": "2.3e+12", "log10_rate_constant_per_s": {"rev-vdW-DF2": [11.2, 11.4, 11.6], "r²SCAN+rVV10": [10.9, 11.1, 11.3], "optB88-vdW": [10.9, 11.1, 11.3], "RPBE": [10.4, 10.7, 11.0], "range": [0.8, 0.7, 0.6], "range_without_RPBE": [0.3, 0.3, 0.3]}}, "backward": {"rev-vdW-DF2_zero_point_change_to_the_top_eV": -0.01, "rev-vdW-DF2_prefactor_over_the_top_at_300_°C_per_s": "1.9e+12", "log10_rate_constant_per_s": {"rev-vdW-DF2": [6.9, 7.9, 8.5], "r²SCAN+rVV10": [5.4, 6.6, 7.5], "optB88-vdW": [6.7, 7.7, 8.4], "RPBE": [5.6, 6.8, 7.6], "range": [1.5, 1.3, 1.0], "range_without_RPBE": [1.5, 1.3, 1.0]}}}, "in_rev-vdW-DF2": {"apart": {"SiCl3*": "Si to 1 Nb; Cl to 1 Nb", "Cl*": "Cl to 1 Nb and 1 Si", "SiCl2*": "Si to 1 Nb and 1 Si"}, "along_the_path": {"before": {"eV_against_the_top_on_the_structures_mesh": -0.01, "parting_Cl1–Si2_Å": 2.27, "bonded": "Cl to 1 Nb; Si to 1 Nb"}, "top": {"eV_against_the_top_on_the_structures_mesh": 0.0, "parting_Cl1–Si2_Å": 2.42, "bonded": "Cl to 1 Nb and 1 Si; Si to 1 Nb"}, "after": {"eV_against_the_top_on_the_structures_mesh": -0.42, "parting_Cl1–Si2_Å": 4.08, "bonded": "Cl to 1 Nb and 1 Si; Si to 1 Nb and 1 Si"}}, "at_the_top": {"bonds_to_the_slab_Å": {"Cl1–Si(s)": [2.64], "Cl1–Nb(s)": [2.67], "Si2–Nb(s)": [2.59]}, "own_bonds_Å": {"Cl1–Si2": 2.42, "Si2–Cl3": 2.11, "Si2–Cl4": 2.11}, "bader_charge_e": -0.64, "bader_charges_e": {"Cl1": -0.62, "Si2": 1.42, "Cl3": -0.72, "Cl4": -0.72}, "work_function_eV": {"clean": 4.98, "with_it": 5.14}, "d_band_centre_of_the_bonded_atoms_when_clean_eV": 0.62, "largest_move_of_a_slab_atom_Å": 0.22, "wavenumbers_cm-1": "43i 39 51 94 120 127 145 163 212 246 461 470", "structure_Å": "Cl1 0.00 0.00 1.71; Si2 -0.39 2.37 1.43; Cl3 -2.10 2.56 2.65; Cl4 1.09 2.91 2.84; Nb(s) 1.16 -0.15 -0.69; Si(s) -1.20 -1.41 -0.17; Nb(s) -0.24 2.76 -1.12"}}, "run_times": ["a search for a fragment's poses with the learned potential PET-MAD (91 atoms): 739 s on 16 vCPUs (AMD EPYC).", "a search for a step's saddles with the learned potential PET-MAD (91 atoms): 617 s on 16 vCPUs (AMD EPYC).", "rev-vdW-DF2 search for a saddle and its ends in our DFT code, with the learned potential PET-MAD choosing the steps, 2 runs (91 atoms): 422 to 760 s each on 16 vCPUs (AMD EPYC).", "rev-vdW-DF2 relaxation of a slab in our DFT code (87 atoms): 33 s on 16 vCPUs (AMD EPYC).", "rev-vdW-DF2 single point on a slab in our DFT code, with a search for lower electronic states, 3 runs (87 to 91 atoms): 16 to 257 s each on 16 vCPUs (AMD EPYC).", "r²SCAN+rVV10 single point on a slab in our DFT code, with a search for lower electronic states, 2 runs (87 to 91 atoms): 89 to 184 s each on 16 vCPUs (AMD EPYC).", "optB88-vdW single point on a slab in our DFT code, with a search for lower electronic states, 2 runs (87 to 91 atoms): 48 to 81 s each on 16 vCPUs (AMD EPYC).", "RPBE single point on a slab in our DFT code, with a search for lower electronic states, 2 runs (87 to 91 atoms): 24 to 125 s each on 16 vCPUs (AMD EPYC, Intel Xeon).", "searches for saddles and their ends with a learned potential, and not DFT (91 atoms): 17 s on one shared H100.", "rev-vdW-DF2 force constants of an adsorbate by finite differences in our DFT code (91 atoms): 557 s on 16 vCPUs (AMD EPYC)."]}